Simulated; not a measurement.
{"formula": "Ca6Mg3Ag", "space_group": "P2_1/m", "property": "orbital make-up of the electronic states", "method": {"name": "r²SCAN, with Löwdin's projections of the states", "program": "our DFT code", "known_error": "In our tests on 61 crystals, our DFT code and VASP agreed within 0.05 eV on a centre and 1 point on a share nine times in ten, but another choice of orbitals often changes a share by 10 to 60% of itself, and typically moves a centre by 0.1 eV, or by 0.3 for an early metal's d and 0.7 for a metal's p."}, "notes": ["Our DFT code projects the states on free atoms' orbitals, made orthogonal by Löwdin's method, and our own script averages over energy, so counts and shares are approximate.", "A shell's centre is the mean energy of the middle 80% of its filled states, over all its element's atoms, and its marks are the means around their 10% and 90% points. Its count includes its share of the bonds, so a formally empty shell has one too.", "Energies are from the Fermi level, and states are counted down to −12 eV. A shell may have gaps between its marks, so its centre is a mean and needn't be a level. Weight in a distant band can pull a mark far out, and the centre too.", "Densities of states are of both spins, and are converged to about 5%, except beside narrow peaks and in dips. Those at the Fermi level are averaged over about 0.1 eV, so beside a steep edge they take in its tail.", "The empty d shell of Ca is projected on for the shares, and not for the counts.", "The d shell of Ca is wide enough to take in part of the neighbours' states, so its weight at the Fermi level can be too high."], "caution": "Some of these results are doubtful; see the notes after them.", "values": {"filled_shells": {"Ag 4d": {"electrons_per_atom": 9.9, "centre_eV": -4.9, "lower_mark_eV": -5.0, "upper_mark_eV": -4.7}}, "states_at_the_fermi_level_per_eV_per_atom": 0.88, "mean_states_per_eV_per_atom_in_ranges_from_the_fermi_level": {"−1.5 to 0 eV": 0.6, "−0.3 to 0 eV": 0.83, "0 to 0.3 eV": 0.87, "0 to 1.5 eV": 0.84}, "shares_at_the_fermi_level_percent": {"Ca 3d": 58, "the rest": 42}, "states_at_the_fermi_level_per_eV_per_atom_of_its_element": {"Ca 3d": 0.85, "Ag 4d": 0.025}}, "structure": {"cell": {"a": 9.534, "b": 5.671, "c": 12.849, "beta": 111.46}, "sites": [["Ca", "2e", 0.0048, 0.25, 0.4151], ["Ca", "2e", 0.2624, 0.25, -0.0012], ["Ca", "2e", 0.364, 0.25, 0.3469], ["Ca", "2e", 0.3808, 0.25, 0.6475], ["Ca", "2e", 0.6462, 0.25, 0.168], ["Ca", "2e", 0.8179, 0.25, 0.8477], ["Mg", "2e", 0.0738, 0.25, 0.7256], ["Mg", "2e", 0.7389, 0.25, 0.542], ["Mg", "2e", 0.9831, 0.25, 0.1404], ["Ag", "2e", 0.5339, 0.25, 0.9077]], "relaxed_in": "r²SCAN", "starting_structure": "a calculated one from the Alexandria database"}, "ground_state": {"method": "r²SCAN", "program": "our DFT code", "energy_above_hull_meV_per_atom": 53, "magnetic_order": "none"}, "notes_on_the_results": {"notes": ["Within 1.5 eV of the Fermi level the density of states, per eV and atom and averaged over about 0.1 eV, is highest (1.00) at +1.45 eV. Within 1.5 eV of the Fermi level it is lowest (0.42) at −1.40 eV.", "The rest of the states lies in shells that aren't named, such as most elements' outer s, or in no orbital, as between the atoms. At the Fermi level it is so large that the named shells are a poor description. Most metals' empty p shells aren't projected on, so their neighbours' counts and shares take in part of that weight."]}, "run_times": {"this_property": ["Our DFT code, r²SCAN single point with density of states, 2 runs (20 atoms, 72 k-points, 576-point k-mesh for the density of states): 77 s to 2.3 min each on 16 vCPUs.", "Of these, the runs added for the analysis of the shells (methods run: r²SCAN) used 21 vCPU-minutes.", "Of these, the runs added for the analysis of the Fermi level (methods run: r²SCAN) used 37 vCPU-minutes.", "A calculation may also rest on runs that weren't added for it."]}}